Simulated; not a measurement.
{"formula": "CaYNi2Si4", "space_group": "Amm2", "property": "electric field gradients and quadrupole couplings", "method": {"name": "r²SCAN", "program": "our DFT code", "known_error": "In our tests on 74 crystals, 83 quadrupole couplings of various elements lay typically 10% from the measured ones, and within 25% four times in five, though small ones can be far off."}, "notes": ["The gradients are for atoms at rest. Vzz is the tensor's principal value of largest size. A coupling is the size of eQVzz/h, for the isotope's tabulated quadrupole moment Q (Stone, IAEA, INDC(NDS)-0833, 2021). A site's number counts its element's sites in the structure's order."], "caution": "Some of these results are doubtful; see the notes after them.", "values": {"sites": {"Ca": {"Vzz_1e21_V_per_m2": 1.43, "asymmetry": 0.32, "Vzz_axis": "along c", "isotope": "43Ca", "quadrupole_coupling_size_MHz": 1.41, "highest_NQR_line_MHz": 0.3}, "Y": {"Vzz_1e21_V_per_m2": 4.33, "asymmetry": 0.45}, "Ni1": {"Vzz_1e21_V_per_m2": 1.87, "asymmetry": 0.09, "isotope": "61Ni", "quadrupole_coupling_size_MHz": 7.32, "highest_NQR_line_MHz": 3.67}, "Ni2": {"Vzz_1e21_V_per_m2": 1.22, "asymmetry": 0.63, "isotope": "61Ni", "quadrupole_coupling_size_MHz": 4.78, "highest_NQR_line_MHz": 2.54}, "Si1": {"Vzz_1e21_V_per_m2": -3.69, "asymmetry": 0.45}, "Si2": {"Vzz_1e21_V_per_m2": -2.0, "asymmetry": 0.86}, "Si3": {"Vzz_1e21_V_per_m2": 1.76, "asymmetry": 0.83}, "Si4": {"Vzz_1e21_V_per_m2": -3.65, "asymmetry": 0.22}}}, "structure": {"cell": {"a": 3.926, "b": 4.029, "c": 16.588}, "sites": [["Ca", "2a", 0, 0, 0], ["Y", "2b", 0.5, 0, 0.2155], ["Ni", "2a", 0, 0, 0.7829], ["Ni", "2b", 0.5, 0, 0.4273], ["Si", "2a", 0, 0, 0.3559], ["Si", "2a", 0, 0, 0.6477], ["Si", "2b", 0.5, 0, 0.566], ["Si", "2b", 0.5, 0, 0.8563]], "relaxed_in": "r²SCAN", "starting_structure": "a calculated one from the Open Quantum Materials Database"}, "ground_state": {"method": "r²SCAN", "program": "our DFT code", "energy_above_hull_meV_per_atom": 0, "magnetic_order": "none"}, "notes_on_the_results": {"notes": ["The gradient at Ni1 and Ni2 is less sure than the known error says. In our repeats of gradients over 0.3 × 10²¹ V/m² that passed our other checks, our DFT code's and VASP's sizes differed by over a quarter at 17 of 48 sites of Ni and 12 of 44 of Ir, against 4% of all others.", "At Y, Ni1, Ni2, Si1, Si2, Si3 and Si4, a coarser mesh of k-points may change the gradient by up to a quarter, or by 0.04 × 10²¹ V/m² where it is small.", "Where the asymmetry is near 1, Vzz's sign and axis say little."]}, "run_times": {"this_property": ["Our DFT code, r²SCAN single point with electric field gradients, 2 runs (8 atoms): 14 s (1,440 k-points) and 28 s (3,000 k-points) on 16 vCPUs (AMD EPYC)."]}}